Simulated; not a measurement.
{"formula": "Er2Mo2C3", "space_group": "C2/m", "property": "Bader charges", "method": {"name": "r²SCAN, with Bader's analysis of the density", "program": "our DFT code", "known_error": "In our tests on ten compounds of lanthanides with 4f in the core, our DFT code's charge on the lanthanide was 0.03 to 0.08 e higher than VASP's, and no other element's differed by more."}, "notes": ["A Bader charge is not an oxidation state: in a salt it's usually smaller, and in an alloy it also counts how the atoms share the space.", "Our own script averages the atoms' charges, and gives any maximum of the density on a bond between two like atoms of a non-metal or metalloid to those atoms.", "Electrons between the atoms, as in an electride, count as an atom's unless the density has a maximum there.", "The remaining notes are on the crystal's structure and ground state.", "Er is calculated as trivalent, with its 4f electrons held in the core, so their moment and levels are left out. Its PAW file is pslibrary's, regenerated with an added f projector that was set by agreement with VASP."], "structure": {"cell": {"a": 11.245, "b": 3.363, "c": 5.64, "beta": 108.21}, "sites": [["Er", "4i", 0.3856, 0, 0.6805], ["Mo", "4i", 0.1494, 0, 0.8725], ["C", "2a", 0, 0, 0], ["C", "4i", 0.2713, 0, 0.244]], "relaxed_in": "r²SCAN", "starting_structure": "a calculated one from the Materials Project"}, "values": {"mean_charges_e": {"Er": 1.65, "Mo": 0.9, "C": -1.71}, "mean_basin_volumes_Å3": {"Er": 14.8, "Mo": 16.1, "C": 13.1}}, "ground_state": {"method": "r²SCAN", "program": "our DFT code", "energy_above_hull_meV_per_atom": 34, "magnetic_order_without_4f_moments": "none"}, "notes_on_the_results": {"notes": ["The remaining notes are on the crystal's structure and ground state.", "The crystal lies 34 meV per atom above another structure of this formula, a measured one (COD 1521829) in space group C2/m too but with its atoms arranged differently."]}, "run_times": {"this_property": ["Our DFT code, r²SCAN single point with Bader charges (7 atoms, 972 k-points): 14 s on 16 vCPUs (AMD EPYC)."]}}